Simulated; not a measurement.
{"formula": "CsBa2Br5", "space_group": "P2_1/c", "property": "phonon spectrum", "method": {"name": "harmonic phonons by finite displacements in r²SCAN+rVV10", "program": "The DFT code for the forces and phonopy 4.13 for the interpolation, with our own scripts for the force constants and sums", "known_error": "In our tests of r²SCAN on insulators without moments, the highest optical frequency at Γ, without any longitudinal shift, was typically 1.3% from the measured one (91 crystals) and the entropy at 298 K 1.2% (62), with nine in ten within about 6 and 4%, but one soft polar mode was 30% too low."}, "notes": ["The force constants are from frozen waves at 8 distinct wavevectors, on a superlattice that is at least 17 Å across.", "The LO–TO splitting is from Born charges and ε∞ found by perturbation theory with r²SCAN.", "The optical frequencies at Γ are without the shift of the longitudinal modes.", "The sums over the modes are given whether or not the crystal survives to each temperature, and leave out anharmonicity and thermal expansion.", "An instability between the calculated wavevectors could be missed, as could a weak one to a uniform strain.", "The Debye temperature is that of a Debye spectrum with the same mean frequency, and can lie far from the usual one, which rests on the sound waves.", "The dispersion's lines are in the reciprocal axes of the conventional cell, and run from Γ up to the wave that doubles the primitive cell. A point with * is interpolated, which is least sure for the lowest branches, and can make a real mode imaginary. At ζ = 0 the longitudinal modes have their shift for that direction. Only the lowest and the highest modes are listed, and … stands for the rest.", "Wavevectors q are in the reciprocal axes of the conventional cell.", "The remaining notes are on the crystal's structure and ground state.", "The gap of a halide in r²SCAN+rVV10 is typically 25 to 35% too narrow, by our tests."], "structure": {"cell": {"a": 9.981, "b": 8.63, "c": 13.648, "beta": 90.19}, "sites": [["Cs", "4e", 0.0096, 0.0613, 0.3336], ["Ba", "4e", 0.2502, 0.573, 0.4906], ["Ba", "4e", 0.4981, 0.0352, 0.324], ["Br", "4e", 0.0415, 0.1812, 0.077], ["Br", "4e", 0.2728, 0.6887, 0.7217], ["Br", "4e", 0.2822, 0.5436, 0.9987], ["Br", "4e", 0.2847, 0.1611, 0.8089], ["Br", "4e", 0.4589, 0.1674, 0.0946]], "relaxed_in": "r²SCAN+rVV10", "starting_structure": "a measured one from the Crystallography Open Database"}, "values": {"has_imaginary_modes": false, "highest_frequency_cm-1": 159, "optical_frequencies_at_gamma_cm-1": [31, 31, 34, 35, 35, 36, 37, 39, 42, 43, 44, 48, 48, 49, 50, 51, 53, 55, 55, 57, 58, 58, 59, 59, 60, 60, 62, 64, 65, 66, 66, 68, 68, 73, 73, 73, 73, 73, 77, 77, 78, 79, 80, 80, 80, 83, 85, 86, 86, 87, 89, 90, 91, 92, 93, 93, 95, 97, 99, 100, 100, 102, 102, 103, 104, 105, 108, 108, 109, 110, 111, 111, 113, 113, 113, 113, 115, 118, 120, 121, 121, 122, 123, 123, 124, 125, 127, 128, 130, 133, 133, 137, 141], "highest_longitudinal_frequency_at_gamma_cm-1": 159, "frequencies_at_zone_boundary_cm-1": {"q = (0, 0, 1/2)": [17, 17, 19, 19, 28, 28, 36, 36, 38, 38, 43, 43, 44, 44, 47, 47, 48, 48, 53, 53, 54, 54, 56, 56, 58, 58, 60, 60, 62, 62, 64, 64, 65, 65, 68, 68, 72, 72, 74, 74, 76, 76, 77, 77, 80, 80, 80, 80, 83, 83, 87, 87, 90, 90, 91, 91, 92, 92, 96, 96, 98, 98, 99, 99, 100, 100, 104, 104, 108, 108, 109, 109, 111, 111, 113, 113, 114, 114, 117, 117, 120, 120, 122, 122, 123, 123, 126, 126, 127, 127, 130, 130, 134, 134, 145, 145], "q = (1/2, 0, 0)": [22, 25, 28, 30, 33, 34, 35, 36, 36, 37, 39, 42, 42, 43, 44, 48, 50, 50, 51, 55, 55, 56, 57, 57, 58, 62, 62, 62, 62, 64, 66, 66, 66, 67, 68, 69, 70, 71, 71, 71, 74, 74, 75, 75, 77, 77, 79, 81, 83, 84, 85, 85, 86, 89, 90, 91, 92, 93, 94, 94, 97, 99, 102, 102, 102, 103, 103, 104, 105, 106, 109, 109, 109, 111, 111, 112, 112, 112, 115, 117, 118, 119, 120, 120, 121, 122, 124, 125, 126, 128, 128, 134, 138, 139, 147, 155], "q = (1/2, 0, 1/2)": [24, 24, 25, 25, 30, 30, 33, 33, 37, 37, 45, 45, 47, 47, 49, 49, 52, 52, 54, 54, 55, 55, 56, 56, 57, 57, 60, 60, 61, 61, 64, 64, 65, 65, 67, 67, 71, 71, 73, 73, 74, 74, 75, 75, 77, 77, 80, 80, 84, 84, 86, 86, 89, 89, 91, 91, 92, 92, 95, 95, 96, 96, 99, 99, 102, 102, 104, 104, 108, 108, 109, 109, 110, 110, 113, 113, 115, 115, 116, 116, 119, 119, 120, 120, 121, 121, 123, 123, 126, 126, 129, 129, 145, 145, 146, 146], "q = (0, 1/2, 0)": [25, 25, 31, 31, 33, 33, 35, 35, 38, 38, 39, 39, 43, 43, 47, 47, 48, 48, 49, 49, 50, 50, 52, 52, 56, 56, 57, 57, 61, 61, 63, 63, 66, 66, 67, 67, 71, 71, 74, 74, 76, 76, 78, 78, 80, 80, 81, 81, 85, 85, 86, 86, 89, 89, 90, 90, 93, 93, 94, 94, 98, 98, 99, 99, 103, 103, 106, 106, 107, 107, 110, 110, 110, 110, 113, 113, 117, 117, 118, 118, 120, 120, 121, 121, 123, 123, 124, 124, 129, 129, 130, 130, 134, 134, 143, 143], "q = (0, 1/2, 1/2)": [28, 28, 32, 32, 34, 34, 34, 34, 36, 36, 38, 38, 43, 43, 44, 44, 46, 46, 51, 51, 52, 52, 53, 53, 56, 56, 58, 58, 61, 61, 61, 61, 66, 66, 67, 67, 69, 69, 73, 73, 77, 77, 77, 77, 80, 80, 81, 81, 86, 86, 87, 87, 87, 87, 92, 92, 92, 92, 96, 96, 97, 97, 101, 101, 102, 102, 107, 107, 109, 109, 110, 110, 113, 113, 113, 113, 116, 116, 117, 117, 119, 119, 120, 120, 122, 122, 124, 124, 126, 126, 132, 132, 135, 135, 144, 144], "q = (1/2, 1/2, 1/2)": [28, 28, 32, 32, 33, 33, 36, 36, 38, 38, 39, 39, 42, 42, 43, 43, 46, 46, 47, 47, 54, 54, 55, 55, 60, 60, 60, 60, 63, 63, 66, 66, 66, 66, 67, 67, 71, 71, 72, 72, 74, 74, 78, 78, 78, 78, 81, 81, 85, 85, 86, 86, 90, 90, 92, 92, 94, 94, 95, 95, 98, 98, 100, 100, 102, 102, 103, 103, 107, 107, 108, 108, 108, 108, 112, 112, 115, 115, 116, 116, 118, 118, 120, 120, 122, 122, 125, 125, 134, 134, 134, 134, 138, 138, 138, 138], "q = (1/2, 1/2, 0)": [29, 29, 31, 31, 33, 33, 36, 36, 37, 37, 38, 38, 44, 44, 46, 46, 49, 49, 49, 49, 51, 51, 53, 53, 58, 58, 60, 60, 61, 61, 62, 62, 65, 65, 69, 69, 71, 71, 73, 73, 76, 76, 77, 77, 81, 81, 82, 82, 84, 84, 88, 88, 89, 89, 91, 91, 92, 92, 95, 95, 97, 97, 98, 98, 102, 102, 104, 104, 107, 107, 108, 108, 111, 111, 114, 114, 116, 116, 116, 116, 117, 117, 120, 120, 122, 122, 127, 127, 129, 129, 133, 133, 139, 139, 140, 140]}, "dispersion_cm-1": {"(ζ, 0, 0)": {"ζ = 0": [0, 0, 0, 31, 31, 34, 35, 35, 36, 37, 39, 42, 44, 44, 48, 48, 49, 50, "…", 131, 133, 137, 141, 159], "ζ = 1/4*": [13, 14, 23, 31, 33, 33, 35, 35, 37, 39, 39, 41, 41, 42, 47, "…", 134, 136, 139, 142, 158], "ζ = 1/2": [22, 25, 28, 30, 33, 34, 35, 36, 36, 37, 39, 42, 42, 43, 44, "…", 134, 138, 139, 147, 155]}, "(0, ζ, 0)": {"ζ = 0": [0, 0, 0, 31, 31, 34, 35, 35, 37, 37, 39, 42, 43, 44, 48, 48, 49, "…", 133, 133, 137, 140, 153], "ζ = 1/4*": [13, 16, 26, 31, 33, 33, 34, 36, 38, 39, 40, 40, 41, 45, 46, "…", 132, 134, 137, 139, 150], "ζ = 1/2": [25, 25, 31, 31, 33, 33, 35, 35, 38, 38, 39, 39, 43, 43, 47, 47, 48, 48, 49, 49, 50, 50, 52, 52, 56, 56, 57, 57, 61, 61, "…", 125, 125, 129, 129, 130, 130, 134, 134, 143, 143]}, "(0, 0, ζ)": {"ζ = 0": [0, 0, 0, 31, 31, 34, 35, 35, 36, 37, 39, 42, 44, 44, 48, 48, 49, "…", 133, 133, 137, 141, 147], "ζ = 1/4*": [9, 9, 14, 26, 27, 34, 35, 37, 37, 39, 41, 42, 44, 45, 45, "…", 131, 132, 136, 143, 147], "ζ = 1/2": [17, 17, 19, 19, 28, 28, 36, 36, 38, 38, 43, 43, 44, 44, 47, 47, 48, 48, 53, 53, 54, 54, 56, 56, 59, 59, 60, 60, 62, 62, "…", 126, 126, 127, 127, 130, 130, 134, 134, 145, 145]}}, "density_of_states": {"bin_width_cm-1": 10, "percent_of_modes": [0, 1, 3, 8, 8, 10, 10, 10, 9, 9, 10, 10, 8, 4, 2, 0]}, "mean_frequency_cm-1": 83, "mean_frequency_by_element_cm-1": {"Cs": 56, "Ba": 84, "Br": 87}, "debye_temperature_of_the_mean_frequency_K": 158, "widest_gap_cm-1": 0, "zero_point_energy_meV_per_atom": 15.4, "vibrational_free_energy_meV_per_atom": {"50 K": 13, "100 K": 4, "200 K": -31, "298 K": -77, "600 K": -265, "1000 K": -574}, "vibrational_entropy_J_per_K_mol_atoms": {"50 K": 11.2, "100 K": 24.5, "200 K": 40.6, "298 K": 50.4, "600 K": 67.7, "1000 K": 80.4}, "isochoric_heat_capacity_J_per_K_mol_atoms": {"50 K": 15.9, "100 K": 21.9, "200 K": 24.1, "298 K": 24.6, "600 K": 24.8, "1000 K": 24.9}, "isochoric_specific_heat_at_298_K_J_per_g_K": 0.244, "mean_on_site_force_constant_N_per_m": {"Cs": 28, "Ba": 68, "Br": 40}, "rms_displacement_along_one_axis_at_298_K_Å": {"Cs": 0.165, "Ba": 0.134, "Br": 0.152}, "rms_displacement_along_one_axis_at_0_K_Å": {"Cs": 0.051, "Ba": 0.043, "Br": 0.054}, "rms_displacement_by_axis_at_298_K_Å": {"Cs": {"a": 0.149, "b": 0.164, "c": 0.179}, "Ba": {"a": 0.127, "b": 0.133, "c": 0.14}, "Br": {"a": 0.146, "b": 0.148, "c": 0.163}}}, "ground_state": {"method": "r²SCAN+rVV10", "program": "dft", "energy_above_hull_meV_per_atom": 0, "magnetic_order": "none"}, "notes_on_the_results": {"notes": ["The zone's boundary is listed only where a wave doubles the cell. The softest mode there has 47% of its kinetic energy on Br, 36% on Ba and 18% on Cs.", "The spectrum has no gap wider than 6 cm⁻¹."]}, "run_times": {"this_property": ["r²SCAN+rVV10 single point, 217 runs: from 11 s (32 atoms, 16 k-points) to 2.6 min (64 atoms, 8 k-points) on 16 vCPUs, summing to 1.8 h.", "r²SCAN DFPT permittivity and Born charges with their ground state (32 atoms, 8 k-points, further k-points of its own for the field's response): 25 s on 16 vCPUs (AMD EPYC).", "phonopy, phonon spectrum and thermal properties from given force constants (32 atoms): 17 s on 4 vCPUs (Intel Xeon).", "phonopy, phonon density of states from given force constants (32 atoms): 3 s on 4 vCPUs (Intel Xeon).", "phonopy, phonon dispersion from given force constants (32 atoms): 3 s on 4 vCPUs (Intel Xeon).", "Together these used 29 vCPU-hours."]}}